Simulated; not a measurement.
{"formula": "Sr2Mg2In3", "space_group": "Cmcm", "property": "Bader charges", "method": {"name": "r²SCAN, with Bader's analysis of the density", "program": "our DFT code", "known_error": "In our tests on over 100 crystals, our DFT code's and VASP's mean charges of an element differed by 0.01 e in the median, and by about 0.3 e at most, in perchlorates, where our DFT code's match a calculation with all the electrons."}, "notes": ["Sites are numbered by element in the order of the structure's list, and are given only where an element's atoms differ by 0.05 e or more.", "A Bader charge is not an oxidation state: in a salt it's usually smaller, and in an alloy it also counts how the atoms share the space.", "Our own script averages the atoms' charges, and gives any maximum of the density on a bond between two like atoms of a non-metal or metalloid to those atoms.", "Electrons between the atoms, as in an electride, count as an atom's unless the density has a maximum there."], "values": {"mean_charges_e": {"Sr": 1.34, "Mg": 1.26, "In": -1.73}, "charges_of_unlike_sites_e": {"Sr1": 1.39, "Sr2": 1.3, "In1": -2.74, "In2": -1.23}, "mean_basin_volumes_Å3": {"Sr": 22.4, "Mg": 10.9, "In": 48.0}}, "structure": {"cell": {"a": 4.843, "b": 21.216, "c": 8.191}, "sites": [["Sr", "4c", 0, 0.0565, 0.25], ["Sr", "4c", 0, 0.8456, 0.25], ["Mg", "8f", 0, 0.3091, 0.5589], ["In", "4c", 0, 0.2254, 0.25], ["In", "8f", 0, 0.4402, 0.0741]], "relaxed_in": "r²SCAN", "starting_structure": "a calculated one from the Alexandria database"}, "ground_state": {"method": "r²SCAN", "program": "our DFT code", "energy_above_hull_meV_per_atom": 29, "magnetic_order": "none"}, "run_times": {"this_property": ["Our DFT code, r²SCAN single point with Bader charges (14 atoms, 240 k-points): 18 s on 16 vCPUs (AMD EPYC)."]}}